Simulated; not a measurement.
{"formula": "Cr3Ga", "space_group": "Pm-3n", "property": "electron–phonon coupling and superconductivity", "method": {"name": "An attempt at harmonic phonons and their coupling to the electrons by linear response in r²SCAN, without spin–orbit coupling, and then at the isotropic Eliashberg equations, with an assumed μ* of 0.13, the conventional value (arXiv:cond-mat/9604124), which we take at the phonons' root mean square energy", "program": "dft", "known_error": "In our tests on 39 superconductors it gave 0.3 to 5.5 times the measured transition temperature, and typically 1.3 times, on 20 its λ was typically 1.5 times the value inferred from experiment, and a few metals that hardly superconduct, or don't, got transitions of up to 12 K."}, "notes": ["In our test, V and two compounds of Ni got three to five times their measured transitions, and other crystals that are rich in V, Cr or Ni may too.", "The remaining notes are on the crystal's structure and ground state.", "r²SCAN puts the magnetic metals Cr, Fe and Co too low in energy beside many of their compounds, so one that has been made can seem unstable, most of all where that element is among its competing phases.", "r²SCAN can give a metal moments that are too large, or that the real one lacks, and can choose the wrong order.", "r²SCAN's large moments on Cr made several metals' volumes over 5% too large in our tests."], "caution": "Some of these results are doubtful; see the notes after them.", "values": {"electron_phonon_coupling_lambda": null, "superconducting_temperature_K": null}, "structure": {"cell": {"a": 4.859}, "sites": [["Cr", "6c", 0.25, 0, 0.5], ["Ga", "2a", 0, 0, 0]], "relaxed_in": "r²SCAN", "starting_structure": "a measured one from the Crystallography Open Database"}, "ground_state": {"method": "r²SCAN", "program": "dft", "energy_above_hull_meV_per_atom": 66, "magnetic_order": "antiferromagnetic"}, "notes_on_the_results": {"notes": ["No value is given. The ground state has moments, which a run in PBEsol didn't keep, and this calculation is of the crystal without them.", "The run's numbers follow all the same. They may be far off.", "The DFT code relaxed the crystal again in r²SCAN, where its volume is 17.7% smaller. Linear response gave its harmonic phonons and their coupling to the electrons, on a mesh that stands for a supercell 14 Å wide. The electrons' smearing of 0.4 eV, with which the phonons were calculated, can hide a weak charge-density wave. For the sums over the Fermi surface, the phonons and their coupling were interpolated onto a much denser mesh.", "Coupling: λ = 0.51, with 0.66 states per eV per atom at r²SCAN's Fermi level. The phonons that couple have a logarithmic mean of 26.3 meV and a root mean square of 28.9 meV, so λ⟨ω²⟩ = 428 meV². That product goes inversely as the mass of the atoms that move, so it weighs light atoms most, and compares the strength of scattering only between crystals of like masses. The highest phonon is 41.8 meV.", "Phonons under 29.9 meV give half of λ. By wavevector, the 42% of the zone that couples most strongly gives half. The three lowest of the 24 branches give 19%. By the atoms that move, Cr gives 0.38 and Ga gives 0.13.", "Transition: the isotropic Eliashberg equations give 2.3 K with an assumed repulsion of μ* = 0.13 at the phonons' root mean square energy, 3.8 K with 0.10 and 1.2 K with 0.16. McMillan's formula gives 2.5 K, and Allen and Dynes's 2.6 K.", "The anisotropic equations, which let the gap vary over the Fermi surface as it can in a clean crystal, and follow the density of states away from the Fermi level, give 2.5 K. At a quarter of that temperature, the middle 90% of the states at the Fermi level have gaps of 0.24 to 0.44 meV, a spread of 55% of their mean.", "The coupling makes the electrons 1 + λ = 1.51 times as heavy, and with that their heat capacity over the temperature is γ = 9.36 mJ/(mol K²) per formula unit. The bands alone give a plasma energy of E = 3.9 eV and a Fermi speed of v = 0.33 × 10⁶ m/s, in the mean over directions. Without defects, the London penetration depth is then ħc√(1 + λ)/E = 61 nm. Mitrović's fit gives a superconducting gap of Δ = 0.349 meV for the isotropic transition, and so a coherence length of ħv/(πΔ(1 + λ)) = 130 nm.", "With an eighth of the points on the mesh for the Fermi surface, λ comes out 3% lower, and the transition 0.3 K lower. The full mesh's density of states is within 3% of the converged one. The phonons' own mesh wasn't refined. The phonons were calculated directly at none of the wavevectors that would double the primitive cell, so an instability there could be missed.", "The remaining notes are on the crystal's structure and ground state.", "Its volume ends 14% larger than in the measured structure from which it began, which is beyond the usual error.", "In its magnetic order, a distortion strains the crystal by up to 0.2% and shifts atoms by up to 0.09 Å, which is averaged out in the structure that is given."]}, "run_times": {"this_property": ["r²SCAN single point, 2 runs (8 atoms): 8 s (5×5×5 k-mesh) and 12 s (11×11×11 k-mesh) on 4 vCPUs (Intel Xeon).", "r²SCAN relaxation, 2 runs (8 atoms, 500 k-points): 8 s (2 steps) and 14 s (6 steps) on 4 vCPUs (Intel Xeon).", "r²SCAN DFPT electron–phonon coupling with its ground state, Boltzmann resistivity and Eliashberg equations (8 atoms, 6×6×6 k-mesh, 3×3×3 q-mesh, 18×18×18 fine k- and q-mesh): 6.9 min on 16 vCPUs (AMD EPYC).", "Together these used 1.9 vCPU-hours."]}}